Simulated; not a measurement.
{"formula": "Bi2MnPdO6", "space_group": "R3", "property": "magnetic ground state among collinear orders", "method": {"name": "r²SCAN+U (U = 1.7 eV on Mn)", "program": "dft", "known_error": "On oxides and halides with a U in our tests, it told rightly whether a magnet has a net moment or is an antiferromagnet in 158 of 184, missed measured ordered moments by 0.3 μB on average, and gave an order to 10 of 11 that really have none. Its competing phases and elements may have used any of our builds. Put on one zero, their energies agreed within 0.13 meV per atom in nine of ten, but about one magnetic run in fifty ended in another state."}, "notes": ["The moments are spins alone, and a site's is that within a sphere whose radius is about 0.4 of its atom's shortest bond.", "A label such as O1 counts that element's sites, in the structure's order.", "The values with spin–orbit coupling rest on a further run, with no atom moved and the spins started along c. All the others leave it out.", "In our tests on oxides, the gap in r²SCAN with a U missed measured ones by 0.5 eV on average, and was about as often too wide as too narrow."], "caution": "Some of these results are doubtful; see the notes after them.", "values": {"magnetic_order": "antiferromagnetic", "kind_of_order_is_decided_in_this_method": true, "net_moment_μB_per_formula_unit": 0.0, "site_moments_μB": {"Mn": [3.87, -3.87], "O1": [0.04, -0.04], "O2": [0.03, -0.03]}, "with_spin_orbit": {"sizes_of_spin_moments_μB": {"Mn": 3.87}}, "without_it_on_the_same_k_points": {"sizes_of_spin_moments_μB": {"Mn": 3.87}}, "list_of_orders": [{"order": "the ground state's order (spins opposed in 2/3 of the Mn–Mn pairs at 5.67 Å and 1/3 at 5.69 Å)", "energy_meV_per_magnetic_atom": -58}, {"order": "spins opposed in none of the Mn–Mn pairs at 5.67 Å and all at 5.69 Å", "energy_meV_per_magnetic_atom": -51}, {"order": "spins opposed in 2/3 of the Mn–Mn pairs at 5.67 Å and 2/3 at 5.69 Å", "energy_meV_per_magnetic_atom": -1.4}, {"order": "parallel spins", "energy_meV_per_magnetic_atom": 0}]}, "structure": {"cell": {"a": 5.662, "c": 13.944}, "sites": [["Bi", "3a", 0, 0, 0], ["Bi", "3a", 0, 0, 0.496], ["Mn", "3a", 0, 0, 0.2206], ["Pd", "3a", 0, 0, 0.7131], ["O", "9b", 0.0994, 0.3532, 0.7863], ["O", "9b", 0.1031, 0.7436, 0.2876]], "relaxed_in": "r²SCAN+U (U = 1.7 eV on Mn)", "starting_structure": "a calculated one from the Alexandria database"}, "ground_state": {"method": "r²SCAN+U", "program": "dft", "energy_above_hull_meV_per_atom": 108}, "notes_on_the_results": {"notes": ["By their coarse meshes of k-points, the list's energies can be several meV off.", "Spins are opposed in 2/3 of the Mn–Mn pairs at 5.66 Å and in 1/3 at 5.68 Å. The spins form alternating (101) layers, 4.6 Å apart.", "This is the lowest state found from five collinear starts. The list's distances and energies, per Mn, are from rougher runs with fewer k-points, on the structure relaxed from parallel spins. With the two compared states relaxed and with the full k-points, this state lies 59 meV per Mn below parallel spins."]}}